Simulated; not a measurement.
{"formula": "KTlWS4", "space_group": "P2_1/m", "property": "refractive index and optical absorption", "method": {"name": "r²SCAN+rVV10 by independent particles, moved to HSE06's gap, without excitons, local fields, phonons or spin–orbit coupling", "program": "dft", "known_error": "In our tests on 54 crystals with direct gaps over 1.2 eV, it missed the refractive index measured below the gap by 3% on average, while Abbe numbers were about a quarter too high, and absorption near the edge was often only half the measured."}, "notes": ["If p, d or f levels of Tl and W form a band edge, spin–orbit coupling mixes them, which can brighten a weak or forbidden transition, though not one that parity forbids, and can shrink the spread between polarisations.", "The onsets share the error of HSE06's gap. In our tests on 150 semiconductors to which it gave 1 to 4 eV, HSE06 missed the measured gap by 0.3 eV on average, and was up to about 1 eV too narrow in ionic ones.", "Coordinates of k are in the reciprocal axes of the conventional cell.", "The remaining notes are on the crystal's structure and ground state.", "The gap in r²SCAN+rVV10 is typically 20 to 30% too narrow, by our tests."], "structure": {"cell": {"a": 6.555, "b": 6.828, "c": 9.319, "beta": 110.28}, "sites": [["K", "2e", 0.1998, 0.25, 0.0124], ["Tl", "2e", 0.3246, 0.25, 0.5882], ["W", "2e", 0.8191, 0.25, 0.2234], ["S", "2e", 0.5724, 0.25, 0.3327], ["S", "2e", 0.6714, 0.25, 0.9718], ["S", "4f", -0.0298, 0.006, 0.6996]], "relaxed_in": "r²SCAN+rVV10", "starting_structure": "a calculated one from the Alexandria database"}, "values": {"refractive_index_at_long_wavelengths": 2.4, "electronic_permittivity": 5.75, "refractive_index_at_589_nm": 2.61, "refractive_index_at_589_nm_by_polarisation": {"nearly perpendicular to the bc plane": 2.57, "at 5° from c": 2.63, "along b": 2.64}, "birefringence_at_long_wavelengths": 0.041, "birefringence_at_589_nm": 0.075, "abbe_number": 7.1, "onset_of_direct_absorption_at_1_per_μm_eV": 2.91, "onset_above_band_gap_eV": 0.27, "onset_of_direct_absorption_at_10_per_μm_eV": 3.09, "direct_absorption_at_589_nm_per_μm": 0, "efficiency_of_an_ideal_solar_cell_0.5_μm_thick_by_direct_absorption_percent": 5.2}, "ground_state": {"method": "r²SCAN+rVV10", "program": "dft", "energy_above_hull_meV_per_atom": 9, "magnetic_order": "none"}, "notes_on_the_results": {"notes": ["Every transition is moved up by 0.58 eV, which makes the least direct gap 2.86 eV, as in HSE06. The band gap in HSE06 is 2.63 eV, and without phonons nothing is absorbed between the two.", "The transition across r²SCAN+rVV10's least direct gap, at the zone-boundary point k = (0.5, 0, 0), is weak: its Kane energy 2|p|²/m is 0.30 eV, as a mean over polarisations. The first transition at that point whose mean Kane energy is 1 eV or more lies 0.08 eV higher.", "Some polarisation reaches 1 per μm at 2.87 eV, and at 3.05 eV all of them do, a spread of 0.17 eV. The first polarisation lies at 16° from a and the last at 48° from c, 78° apart.", "Up to 10 eV, the mean ε₂, smoothed by 0.1 eV, has peaks of 7.4 at 3.5 eV, 7.8 at 4.9 eV and 6.6 at 6.7 eV.", "Sunlight (AM1.5G) offers 4.7 mA/cm² above the band gap of 2.63 eV, of which a film 500 nm thick on a mirror, with no reflection at its front, absorbs 2.4 by direct transitions. With only the radiative loss of a perfect absorber with that gap, a film's efficiency would be 5.2%."]}, "run_times": {"this_property": ["HSE06 single point with band energies (14 atoms, 24 k-points, bands at 6 k-points): 30 s on 16 vCPUs (Intel Xeon).", "r²SCAN+rVV10 single point with independent-particle optics (14 atoms, 54 k-points, 140 bands, k·p interpolation between the k-points): 54 s on 4 vCPUs (AMD EPYC).", "r²SCAN+rVV10 single point with independent-particle optics (14 atoms, 54 k-points, 1 k-point for the optics, 36 empty bands): 32 s on 4 vCPUs (AMD EPYC).", "Together these used 14 vCPU-minutes."]}}